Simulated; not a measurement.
{"formula": "Y4PtTe3", "space_group": "Cmmm", "property": "plasma frequency and Fermi velocity", "method": {"name": "r²SCAN+rVV10", "program": "The DFT code and BoltzTraP2 26.3.1", "known_error": "In our tests on 28 metals, its plasma frequencies missed the measured ones by 13% in the median and were mostly too high, most of all in the magnets Fe and FeSn, at 1.7 and 2.6 times the measured."}, "notes": ["BoltzTraP2 interpolated the bands from 412 irreducible k-points. The sums over the Fermi surface are at 300 K, without spin–orbit coupling. The plasma frequency is Drude's, unscreened. All electrons are taken to have one mean free path λ, which isn't calculated. Correlations that make electrons heavier are left out."], "values": {"plasma_frequency_eV": 2.35, "rms_fermi_velocity_1e5_m_per_s": 3.33, "resistivity_times_mean_free_path_1e-16_ohm_m2": 32.5, "lowest_plasma_frequency_eV": 1.95, "highest_plasma_frequency_eV": 2.66, "resistivity_times_mean_free_path_along_best_axis_1e-16_ohm_m2": 26.3, "resistivity_times_mean_free_path_along_worst_axis_1e-16_ohm_m2": 44.3}, "structure": {"cell": {"a": 8.827, "b": 12.256, "c": 4.183}, "sites": [["Y", "4g", 0.2867, 0, 0], ["Y", "4j", 0, 0.2657, 0.5], ["Pt", "2c", 0.5, 0, 0.5], ["Te", "2d", 0, 0, 0.5], ["Te", "4e", 0.25, 0.25, 0]], "relaxed_in": "r²SCAN+rVV10", "starting_structure": "a calculated one from the Alexandria database"}, "ground_state": {"method": "r²SCAN+rVV10", "program": "dft", "energy_above_hull_meV_per_atom": 46, "magnetic_order": "none"}, "notes_on_the_results": {"notes": ["The plasma frequency is 2.66 eV along a, 2.38 along c and 1.95 along b, with a root mean square of 2.35. On their own k-mesh, these sums have 0.54 states per eV and atom at the Fermi level.", "The resistivity times λ is 26.3 × 10⁻¹⁶ Ω m² along a, 31.6 along c and 44.3 along b, with a harmonic mean of 32.5."]}, "run_times": {"this_property": ["r²SCAN+rVV10 single point with band energies, 5 runs (8 atoms, 224 k-points): from 9 s (bands at 65 k-points) to 24 s (bands at 412 k-points) on 16 vCPUs (Intel Xeon), summing to 87 s.", "BoltzTraP2, band interpolation and Boltzmann transport, 3 runs (8 atoms, 4 bands): from 2 s (65 irreducible k-points) to 3 s (412 irreducible k-points) on 4 vCPUs (Intel Xeon), summing to 7 s.", "Together these used 24 vCPU-minutes."]}}